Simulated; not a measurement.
{"formula": "Na2CuSnSe4", "space_group": "I-4", "property": "relaxed structure and formation energy", "method": {"name": "r²SCAN+rVV10", "program": "dft"}, "notes": ["The values with spin–orbit coupling rest on a further run, with no atom moved and the spins started along c. All the others leave it out.", "The hull is built from a list of measured and predicted phases of these elements, in the same method. Most of those were relaxed by a learned potential and then loosely by DFT, which in a few left the potential's cell as it was.", "In our tests the cohesive energies of 22 transition metals missed by 0.4 eV per atom on average, and a compound carries its elements' errors in proportion.", "A label such as Na1 counts that element's sites, in the structure's order.", "The formation energy is relative to bcc Na, fcc Cu, grey Sn and trigonal Se.", "Our list of phases has no other structure of this formula, so none was compared.", "r²SCAN+rVV10 can choose the wrong magnetic order, or give one to a crystal that really has none."], "caution": "Some of these results are doubtful; see the notes after them.", "values": {"formation_energy_eV_per_atom": -0.702, "energy_above_hull_meV_per_atom": 57, "cohesive_energy_eV_per_atom": 3.29, "band_gap_eV": 0.19, "gap_is_direct": false, "least_direct_gap_eV": 0.73, "density_g_per_cm3": 4.44, "volume_Å3_per_atom": 25.43, "magnetic_order": "ferromagnetic", "kind_of_order_is_decided_in_this_method": true, "net_moment_μB_per_formula_unit": 1.0, "formation_energy_with_spin_orbit_eV_per_atom": -0.701, "band_gap_with_spin_orbit_eV": 0.17, "dimensions_of_bonding": 3, "is_polar": false, "nearest_neighbours_Å": {"Cu–Se": 2.38, "Sn–Se": 2.54, "Na–Se": 2.85}, "neighbours": {"Na1": "4 Se at 2.85 Å [NaSe₄, with angles of 94 and 148°]", "Na2": "8 Se (4 at 3.07 and 4 at 3.60 Å) [distorted NaSe₈ triangular dodecahedron]", "Cu": "4 Se at 2.38 Å [CuSe₄, with angles of 96 and 141°]", "Sn": "4 Se at 2.54 Å [SnSe₄ tetrahedron, angles 105 to 119°]", "Se": "1 Cu at 2.38 Å, 1 Sn at 2.54 Å (Cu–Se–Sn 111°) and 3 Na (1 at 2.85, 1 at 3.07 and 1 at 3.60 Å)"}, "lowest_mixture_of_other_formulas": [{"formula": "Na2SnSe3", "space_group": "C2/c", "share_of_atoms": 0.75, "formation_energy_eV_per_atom": -0.949, "structure_is_by_analogy": true}, {"formula": "CuSe", "space_group": "P-3m1", "share_of_atoms": 0.25, "formation_energy_eV_per_atom": -0.189, "structure_is_from": "our own calculations"}], "energy_above_that_mixture_meV_per_atom": 57}, "structure": {"cell": {"a": 7.009, "c": 8.282}, "sites": [["Na", "2a", 0, 0, 0], ["Na", "2c", 0, 0.5, 0.25], ["Cu", "2b", 0, 0, 0.5], ["Sn", "2d", 0, 0.5, 0.75], ["Se", "8g", 0.1947, 0.2548, 0.5948]], "relaxed_in": "r²SCAN+rVV10", "before_relaxation": {"source": "a calculated one from the Open Quantum Materials Database", "space_group": "I-4", "cell": {"a": 6.865, "c": 9.225}, "sites": [["Na", "2a", 0, 0, 0], ["Na", "2c", 0, 0.5, 0.25], ["Cu", "2b", 0, 0, 0.5], ["Sn", "2d", 0, 0.5, 0.75], ["Se", "8g", 0.1992, 0.2474, 0.6062]]}}, "notes_on_the_results": {"notes": ["DFT reaches this structure both by itself and after a learned potential has taken the relaxation's first steps. No distortion of lower symmetry was looked for, except any that an order of spins or orbitals brings, so the crystal may be unstable against one.", "Through its 4 Se, Na1 shares edges with 4 Na, and corners with 4 Cu and 4 Sn. Through its 8 Se, Na2 shares edges with 4 Na, 4 Cu and 2 Sn, and corners with 8 Na and 4 Sn. Through its 4 Se, Cu shares edges with 4 Na, and corners with 4 Na and 4 Sn. Through its 4 Se, Sn shares edges with 2 Na, and corners with 8 Na and 4 Cu.", "The band gap runs from the top of the valence bands at Γ in the majority spin to the bottom of the conduction bands at a point near k = (0, 0, 0.42) in the other. The least direct gap within one spin lies at a point near k = (0.17, 0.67, 0). Here k is in the reciprocal axes of the conventional cell.", "Calculated moments can open a gap as narrow as this crystal's in one that is really a metal, as r²SCAN's do in TaSe₂, though a real gap may also be wider."], "on_the_method": {"known_error": "On compounds with a large volume per atom in our tests, it missed measured formation enthalpies by 0.06 eV per atom and volumes by 1.7% on average. Its competing phases and elements may have used any of our builds. Put on one zero, their energies agreed within 0.13 meV per atom in nine of ten, but about one magnetic run in fifty ended in another state."}}, "run_times": {"relaxation_and_ground_state": ["The learned potential PET-MAD, first guess at the structure, which DFT may not use (8 atoms): 12 s on 4 vCPUs (AMD EPYC).", "r²SCAN+rVV10 single point, 7 runs: from 11 s (8 atoms, 4×4×4 k-mesh, light settings) to 41 s (8 atoms, 144 k-points, spin-polarised, light settings) on 4 vCPUs (Intel Xeon), summing to 3.6 min.", "r²SCAN+rVV10 single point, 10 runs (spin-polarised): from 7 s (16 atoms, 72 k-points, light settings) to 96 s (32 atoms, 64 k-points) on 16 vCPUs, summing to 4.2 min.", "r²SCAN+rVV10 relaxation, 3 runs (8 atoms, spin-polarised): from 11 s (4×4×4 k-mesh, 2 steps) to 28 s (96 k-points, 7 steps) on 16 vCPUs (Intel Xeon), summing to 57 s.", "r²SCAN+rVV10 single point with band energies, 3 runs (8 atoms, 256 k-points, spin-polarised): from 7 s (bands at 15 k-points) to 39 s (bands at 87 k-points) on 16 vCPUs, summing to 75 s.", "r²SCAN+rVV10 single point with band energies (8 atoms, 4×4×4 k-mesh, bands at 14 k-points, spin-polarised): 33 s on 4 vCPUs (Intel Xeon).", "r²SCAN+rVV10+SOC single point with band energies (8 atoms, 4×4×4 k-mesh, bands at 14 k-points): 30 s on 16 vCPUs (Intel Xeon).", "Together these used 2.1 vCPU-hours."]}}